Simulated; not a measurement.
{"formula": "Ba3P2S8", "space_group": "P-3m1", "property": "phonon spectrum", "method": {"name": "harmonic phonons by finite displacements in r²SCAN+rVV10", "program": "Our DFT code for the forces and phonopy 4.13 for the interpolation, with our own scripts for the force constants and sums", "known_error": "In our tests of r²SCAN, 11 of 136 crystals with a measured structure had an imaginary mode, and in 7 crystals whose lowest mode was at 20i to 73i cm⁻¹, VASP's lay within 9 cm⁻¹ of it."}, "notes": ["The force constants are from frozen waves at 4 distinct wavevectors, on a superlattice that is at least 13 Å across.", "The LO–TO splitting is from Born charges and ε∞ found by perturbation theory in our DFT code with r²SCAN.", "The optical frequencies at Γ are without the shift of the longitudinal modes.", "The zone's boundary is listed only where a wave doubles the cell.", "The dispersion's lines are in the reciprocal axes of the conventional cell, and run from Γ up to the wave that doubles the primitive cell. A point with * is interpolated, which is least sure for the lowest branches, and can make a real mode imaginary. At ζ = 0 the longitudinal modes have their shift for that direction.", "A negative frequency is an imaginary one.", "The remaining notes are on the crystal's structure and ground state.", "The gap in r²SCAN+rVV10 is typically 20 to 30% too narrow, by our tests."], "caution": "Some of these results are doubtful; see the notes after them.", "structure": {"cell": {"a": 6.623, "c": 8.668}, "sites": [["Ba", "1a", 0, 0, 0], ["Ba", "2d", "1/3", "2/3", 0.3688], ["P", "2d", "1/3", "2/3", 0.7828], ["S", "2d", "1/3", "2/3", 0.0149], ["S", "6i", 0.1689, 0.8311, 0.692]], "relaxed_in": "r²SCAN+rVV10", "starting_structure": "a calculated one from the Materials Project"}, "values": {"has_imaginary_modes": true, "most_imaginary_frequency_cm-1": -41, "most_imaginary_at": "A", "highest_frequency_cm-1": 635, "optical_frequencies_at_gamma_cm-1": [-37, -37, 62, 62, 65, 65, 83, 89, 97, 97, 97, 99, 106, 106, 116, 116, 133, 145, 190, 190, 197, 197, 260, 260, 263, 263, 295, 304, 445, 445, 548, 548, 560, 560, 598, 599], "highest_longitudinal_frequency_at_gamma_cm-1": 634, "frequencies_at_zone_boundary_cm-1": {"A": [-41, -41, 40, 40, 40, 40, 71, 71, 76, 89, 94, 94, 95, 98, 99, 106, 106, 116, 116, 143, 153, 194, 194, 195, 195, 261, 261, 262, 262, 298, 300, 443, 447, 547, 547, 560, 560, 599, 635], "M": [12, 15, 30, 56, 56, 57, 73, 76, 86, 88, 92, 93, 95, 104, 117, 131, 131, 134, 137, 147, 154, 185, 194, 194, 208, 254, 254, 271, 273, 291, 291, 438, 438, 545, 550, 556, 583, 586, 589], "L": [14, 28, 31, 56, 62, 75, 76, 79, 83, 89, 92, 102, 106, 111, 113, 118, 122, 131, 137, 149, 151, 189, 193, 200, 206, 252, 255, 271, 271, 289, 290, 438, 439, 542, 552, 560, 570, 592, 597]}, "dispersion_cm-1": {"(ζ, 0, 0)": {"ζ = 0": [-37, 0, 0, 0, 28, 62, 64, 65, 65, 83, 89, 97, 97, 97, 99, 106, 106, 116, 133, 145, 145, 190, 191, 197, 197, 260, 260, 263, 267, 295, 304, 445, 445, 548, 548, 559, 584, 598, 599], "ζ = 1/4*": [-28, 22, 31, 43, 50, 56, 68, 72, 77, 80, 91, 94, 99, 99, 112, 116, 123, 126, 132, 139, 149, 188, 194, 196, 201, 256, 261, 266, 270, 292, 298, 441, 442, 546, 552, 555, 584, 592, 594], "ζ = 1/2": [12, 15, 30, 56, 56, 57, 73, 76, 86, 88, 92, 93, 95, 104, 117, 131, 131, 134, 137, 147, 154, 185, 194, 194, 208, 254, 254, 271, 273, 291, 291, 438, 438, 545, 550, 556, 583, 586, 589]}, "(ζ, ζ, 0)": {"ζ = 0": [-37, 0, 0, 0, 28, 62, 64, 65, 65, 83, 89, 97, 97, 97, 99, 106, 106, 116, 133, 145, 145, 190, 191, 197, 197, 260, 260, 263, 267, 295, 304, 445, 445, 548, 548, 559, 584, 598, 599], "ζ = 1/3*": [20, 21, 21, 60, 60, 66, 74, 74, 81, 84, 90, 90, 106, 129, 129, 131, 131, 133, 137, 137, 139, 188, 193, 193, 209, 261, 264, 265, 265, 289, 289, 437, 437, 552, 552, 554, 578, 586, 586], "ζ = 1/2": [12, 15, 30, 56, 56, 57, 73, 76, 86, 88, 92, 93, 95, 104, 117, 131, 131, 134, 137, 147, 154, 185, 194, 194, 208, 254, 254, 271, 273, 291, 291, 438, 438, 545, 550, 556, 583, 586, 589]}, "(0, 0, ζ)": {"ζ = 0": [-37, -37, 0, 0, 0, 62, 62, 65, 65, 83, 89, 97, 97, 98, 99, 106, 106, 116, 116, 145, 175, 190, 190, 197, 197, 260, 260, 263, 263, 298, 304, 445, 445, 548, 548, 559, 559, 598, 634], "ζ = 1/4*": [-39, -39, 21, 21, 49, 55, 55, 69, 69, 87, 89, 96, 96, 99, 102, 106, 106, 116, 116, 141, 167, 192, 192, 196, 196, 261, 261, 263, 263, 298, 302, 444, 446, 547, 547, 560, 560, 599, 634], "ζ = 1/2": [-41, -41, 40, 40, 40, 40, 71, 71, 76, 89, 94, 94, 95, 98, 99, 106, 106, 116, 116, 143, 153, 194, 194, 195, 195, 261, 261, 262, 262, 298, 300, 443, 447, 547, 547, 560, 560, 599, 635]}}, "density_of_states": {"bin_width_cm-1": 40, "percent_of_modes": [6, 13, 19, 14, 8, 2, 10, 5, 0, 0, 3, 2, 0, 8, 7, 1], "percent_imaginary": 2.0}, "mean_frequency_cm-1": null, "zero_point_energy_meV_per_atom": null, "vibrational_entropy_J_per_K_mol_atoms": null, "isochoric_heat_capacity_J_per_K_mol_atoms": null}, "ground_state": {"method": "r²SCAN+rVV10", "program": "our DFT code", "energy_above_hull_meV_per_atom": 0, "magnetic_order": "none"}, "notes_on_the_results": {"notes": ["There are imaginary modes at 2 of the 4 wavevectors that were calculated. The lowest calculated mode is 41i cm⁻¹ at A. It has 63% of its kinetic energy on S and 34% on Ba, and moves the atoms mostly perpendicular to c. S moves furthest. So the crystal would distort at 0 K, unless zero-point motion prevents it. Heat can make such a structure stable, which harmonic phonons can't show.", "The sums over the modes don't count as values, since they need every mode to be real. With every imaginary mode, which is 2.0% of all, taken as a real one of the same size, the sums over the zone give a mean frequency of 220 cm⁻¹, a zero-point energy of 40.9 meV per atom, and at 298 K an entropy of 34.1 and a heat capacity of 21.9 J/(K·mol of atoms). The lowest gap in the spectrum runs from 175 to 185 cm⁻¹."]}, "run_times": {"this_property": ["Our DFT code, r²SCAN+rVV10 single point (13 atoms, 144 k-points): 18 s on 4 vCPUs (AMD EPYC).", "Our DFT code, r²SCAN+rVV10 single point, 44 runs: from 15 s (13 atoms, 144 k-points) to 57 s (26 atoms, 72 k-points) on 16 vCPUs (AMD EPYC), summing to 20 min.", "Our DFT code, r²SCAN DFPT permittivity and Born charges with their ground state (13 atoms, 48 k-points, further k-points of its own for the field's response): 20 s on 16 vCPUs (AMD EPYC).", "phonopy, phonon spectrum and thermal properties from given force constants (13 atoms): 3 s on 4 vCPUs (AMD EPYC).", "phonopy, phonon density of states from given force constants (13 atoms): 2 s on 4 vCPUs (AMD EPYC).", "phonopy, phonon dispersion from given force constants (13 atoms): 2 s on 4 vCPUs (AMD EPYC).", "Together these used 5.4 vCPU-hours."]}}